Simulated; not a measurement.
{"formula": "Rb2Ca2AsP", "space_group": "P4mm", "property": "refractive index and optical absorption", "method": {"name": "r²SCAN+rVV10 by independent particles, moved to HSE06's gap, without excitons, local fields, phonons or spin–orbit coupling", "program": "dft", "known_error": "In our tests on 54 crystals with direct gaps over 1.2 eV, it missed the refractive index measured below the gap by 3% on average, while Abbe numbers were about a quarter too high, and absorption near the edge was often only half the measured."}, "notes": ["The onsets share the error of HSE06's gap. In our tests on 150 semiconductors to which it gave 1 to 4 eV, HSE06 missed the measured gap by 0.3 eV on average, and was up to about 1 eV too narrow in ionic ones.", "The remaining notes are on the crystal's structure and ground state.", "The gap in r²SCAN+rVV10 is typically 20 to 30% too narrow, by our tests."], "structure": {"cell": {"a": 5.067, "c": 7.796}, "sites": [["Rb", "1a", 0, 0, 0], ["Rb", "1b", 0.5, 0.5, 0.2514], ["Ca", "2c", 0.5, 0, 0.6313], ["As", "1a", 0, 0, 0.4397], ["P", "1b", 0.5, 0.5, 0.8087]], "relaxed_in": "r²SCAN+rVV10", "starting_structure": "a calculated one from the Open Quantum Materials Database"}, "values": {"refractive_index_at_long_wavelengths": 2.33, "electronic_permittivity": 5.43, "refractive_index_at_589_nm": 2.63, "refractive_index_at_589_nm_by_polarisation": {"across c": 2.63, "along c": 2.62}, "birefringence_at_long_wavelengths": 0.017, "birefringence_at_589_nm": 0.006, "abbe_number": null, "onset_of_direct_absorption_at_1_per_μm_eV": 2.56, "onset_above_band_gap_eV": 0.33, "onset_of_direct_absorption_at_10_per_μm_eV": 2.86, "direct_absorption_at_589_nm_per_μm": 0, "efficiency_of_an_ideal_solar_cell_0.5_μm_thick_by_direct_absorption_percent": 10.5}, "ground_state": {"method": "r²SCAN+rVV10", "program": "dft", "energy_above_hull_meV_per_atom": 1, "magnetic_order": "none"}, "notes_on_the_results": {"notes": ["Every transition is moved up by 0.28 eV, which makes the least direct gap 2.41 eV, as in HSE06. The band gap in HSE06 is 2.23 eV, and without phonons nothing is absorbed between the two.", "The transition across r²SCAN+rVV10's least direct gap, at Γ, is weak: its Kane energy 2|p|²/m is 0.94 eV, as a mean over polarisations (1.4 across c and 0.00 along c). That is summed over the 2 transitions within about 0.03 eV of the lowest. The first transition at that point whose mean Kane energy is 1 eV or more lies 0.15 eV higher.", "Some polarisation reaches 1 per μm at 2.54 eV, and at 2.66 eV all of them do, a spread of 0.12 eV. By axis, it is first reached at 2.54 eV across c and 2.66 eV along c.", "Up to 9 eV, the mean ε₂, smoothed by 0.1 eV, has peaks of 9.8 at 3.7 eV, 9.6 at 4.8 eV and 2.6 at 7.4 eV.", "The mean index rises by 0.3906 from 656 to 486 nm, for an Abbe number of 4.2, which doesn't count, since the crystal absorbs at or near those wavelengths.", "Sunlight (AM1.5G) offers 10.0 mA/cm² above the band gap of 2.23 eV, of which a film 500 nm thick on a mirror, with no reflection at its front, absorbs 5.9 by direct transitions. With only the radiative loss of a perfect absorber with that gap, a film's efficiency would be 10.5%."]}, "run_times": {"this_property": ["HSE06 single point with band energies (6 atoms, 75 k-points, bands at 5 k-points): 10 s on 16 vCPUs (AMD EPYC).", "r²SCAN+rVV10 single point with independent-particle optics (6 atoms, 96 k-points, 48-point k-mesh for the optics, 74 bands, k·p interpolation between the k-points): 20 s on 4 vCPUs (Intel Xeon).", "r²SCAN+rVV10 single point with independent-particle optics (6 atoms, 96 k-points, 1 k-point for the optics, 23 empty bands): 13 s on 4 vCPUs (Intel Xeon).", "Together these used 4.9 vCPU-minutes."]}}